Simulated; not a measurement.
{"material": "GaN with Sc on 25% of the cation sites, as a (0001) film at -1% biaxial strain", "wanted": "its permittivity, stiffness and piezoelectric constants", "series": ["GaN with n Sc on cation sites, in a cell of 48 formula units, as a film at -1% strain: the number n changes", "GaN with 12 Sc on cation sites, in a cell of 48 formula units, as a film: the strain changes"], "method": "Plane-wave PAW DFT in our DFT code, at 0 K, in a neutral periodic cell of 48 formula units, Ga36Sc12N48, with a smooth cutoff centred at 570 eV (510 in HSE06). Structures were searched with the learned potential PET-MAD, and relaxed on the forces of r²SCAN+rVV10. The cations are in one fixed quasi-random arrangement. The film is a bulk cell with no surfaces, whose plane is held at this strain from the same composition's stress-free wurtzite phase (positive is tensile). Its height is free. Values in r²SCAN, PBEsol and LDA are each relaxed again in that functional, on its own lattice. Gaps are between the last filled and the first empty level on four k-points that include Γ, after a search for lower electronic states, and HSE06's are on the r²SCAN+rVV10 structures. Optical permittivities and Born charges are by perturbation theory, on k-points that our DFT code refines. The ions' harmonic response, the stiffness and the Berry phases are by finite differences on a shifted 2×2×2 k-mesh.", "definitions": "Permittivities are relative and at fixed strain, stiffnesses are at fixed field, and piezoelectric constants are the proper ones. All are those of one domain, with no part from moving walls, hopping defects or a change of phase. Axis 3 is c, from a cation to the anion that it bonds along c, and the tensors are averaged about it. d33f = e33/C33 and e31f = e31 − e33·C13/C33 are a clamped film's, kt² = e33²/(e33² + ε₀·ε33·C33), and the sound speed is the longitudinal one at open circuit. Stiffnesses are the slopes of the stress in the strained state, and C13 is that of σ3. The effective polar frequency is that at which one vibration with all the Born charges' strength would give the ions' part of the permittivity. The shifts are means along axis 3, for a field or a strain along it, and linearity is tested only there. Coordinations are Hoppe's effective ones.", "known_errors": ["Mean errors of r²SCAN+rVV10 against measurements at room temperature, with marks that were set beforehand: undoped wurtzites' stiffness, 5% on 15 values (mark 10%); undoped wurtzites' piezoelectric constants, 17% on 6 values (mark 20%); undoped wurtzites' static permittivity, 8% on 5 values (mark 15%); d33 in wurtzite alloys other than AlScN, 57% on 4 values (mark 30%), which misses; their gain in d33, 37% on 6 changes with doping (mark 50%); wurtzites' optical permittivity, 12% on 11 values (mark 10%) and 37% on 5 changes with doping (mark 50%), which misses.", "For GaN alone, the sizes were off by these amounts: static permittivity +0 to +1% (2 values); stiffness −2 to +5% (5 values); optical permittivity +1% (1 value).", "Most alloys' measured values are films' or resonators', and laboratories differ by up to about half, so that error may not all be the method's. Strained films, GaN's piezoelectric constants and hosts other than AlN, GaN and ZnO weren't checked against measurements.", "Against denser k-meshes, in three alloys, the semilocal permittivities, stiffnesses and e33 moved by 0.2% at most, and the shears' e by under 2%.", "In 8 polar cells VASP, along our DFT code's patterns of shifts, differed on average by 12.6% in the ions' part of ε33, 1.2% in e33 and 0.3% in C33.", "In 12 nitride alloys, the standard deviation between two or three quasi-random arrangements was 0 to 8% in e33, 1 to 12% in d33f and 0 to 5% in ε33."], "phases": {"wurtzite": {"static_permittivity_33": {"r²SCAN+rVV10": 12.04, "r²SCAN": 12.12, "PBEsol": 12.71, "LDA": 12.32}, "static_permittivity_11": {"r²SCAN+rVV10": 10.19, "r²SCAN": 10.25, "PBEsol": 10.78, "LDA": 10.47}, "optical_permittivity_33": {"r²SCAN+rVV10": 5.82, "r²SCAN": 5.81, "PBEsol": 6.33, "LDA": 6.21}, "optical_permittivity_11": {"r²SCAN+rVV10": 5.63, "r²SCAN": 5.61, "PBEsol": 6.1, "LDA": 6.0}, "e33_C_per_m2": {"r²SCAN+rVV10": 1.24, "r²SCAN": 1.16, "PBEsol": 1.19, "LDA": 1.29}, "e31_C_per_m2": {"r²SCAN+rVV10": -0.59, "r²SCAN": -0.55, "PBEsol": -0.57, "LDA": -0.61}, "e15_C_per_m2": {"r²SCAN+rVV10": -0.34, "r²SCAN": -0.31, "PBEsol": -0.32, "LDA": -0.35}, "d33f_pm_per_V": {"r²SCAN+rVV10": 4.25, "r²SCAN": 3.98, "PBEsol": 4.29, "LDA": 4.39}, "e31f_C_per_m2": {"r²SCAN+rVV10": -1.12, "r²SCAN": -1.04, "PBEsol": -1.08, "LDA": -1.18}, "thickness_coupling_kt2_percent": {"r²SCAN+rVV10": 4.7, "r²SCAN": 4.1, "PBEsol": 4.4, "LDA": 4.9}, "C33_GPa": {"r²SCAN+rVV10": 292, "r²SCAN": 292, "PBEsol": 278, "LDA": 293}, "C11_GPa": {"r²SCAN+rVV10": 312, "r²SCAN": 310, "PBEsol": 296, "LDA": 313}, "C12_GPa": {"r²SCAN+rVV10": 152, "r²SCAN": 148, "PBEsol": 145, "LDA": 156}, "C13_GPa": {"r²SCAN+rVV10": 125, "r²SCAN": 121, "PBEsol": 120, "LDA": 130}, "C44_GPa": {"r²SCAN+rVV10": 77, "r²SCAN": 77, "PBEsol": 72, "LDA": 75}, "sound_speed_along_c_km_per_s": {"r²SCAN+rVV10": 7.52, "r²SCAN": 7.51, "PBEsol": 7.32, "LDA": 7.44}, "gap_eV": {"r²SCAN+rVV10": 2.97, "r²SCAN": 2.98, "PBEsol": 2.52, "LDA": 2.74, "HSE06": 3.81}, "lattice_constants_A": {"r²SCAN+rVV10": [3.234, 5.238], "r²SCAN": [3.24, 5.251], "PBEsol": [3.236, 5.243], "LDA": [3.206, 5.195]}, "what_explains_them_in_r²SCAN+rVV10": {"c_over_a": 1.62, "mean_u": 0.3796, "least_and_most_buckling_of_a_column_A": [0.5, 0.68], "volume_per_cation_site_A3": 23.73, "density_g_per_cm3": 5.427, "by_element": {"Ga": {"coordination": 4.0, "bond_A": 1.947, "bader_charge_e": 1.65, "born_charge_11_33_e": [2.67, 2.79], "shift_against_N_pm_per_MV_per_cm": 0.25, "shift_against_N_pm_per_percent_of_strain": 0.73}, "Sc": {"coordination": 4.0, "bond_A": 2.066, "bader_charge_e": 1.89, "born_charge_11_33_e": [3.04, 3.25], "shift_against_N_pm_per_MV_per_cm": 0.36, "shift_against_N_pm_per_percent_of_strain": 2.17}, "N": {"coordination": 3.9, "bond_A": 1.97, "bader_charge_e": -1.71, "born_charge_11_33_e": [-2.76, -2.9]}}, "mean_stress_in_the_plane_GPa": -3.5, "effective_polar_frequency_11_33_per_cm": [554, 499], "ions'_part_of_the_permittivity_33": {"linear": 6.22, "between fields of ±1 MV/cm": 6.22}, "with_the_ions_clamped": {"e33_C_per_m2": -0.94, "C33_GPa": 396}, "ions'_part_of_e33_C_per_m2": {"linear": 2.18, "between strains of ±0.5%": 2.18}}}}, "changes": {"from": "GaN with Sc on 25% of the cation sites, as a (0001) film at 0% biaxial strain", "the wurtzite phase's static permittivity along c": {"r²SCAN+rVV10": -0.46, "r²SCAN": -0.45, "PBEsol": -0.5, "LDA": -0.5, "methods_agree_on_the_sign": "yes"}, "the wurtzite phase's e33, in C/m²": {"r²SCAN+rVV10": -0.28, "r²SCAN": -0.27, "PBEsol": -0.29, "LDA": -0.29, "methods_agree_on_the_sign": "yes"}, "the wurtzite phase's d33 with its plane clamped, in pm/V": {"r²SCAN+rVV10": -1.39, "r²SCAN": -1.33, "PBEsol": -1.48, "LDA": -1.49, "methods_agree_on_the_sign": "yes"}, "the wurtzite phase's thickness coupling kt², in %": {"r²SCAN+rVV10": -2.5, "r²SCAN": -2.3, "PBEsol": -2.4, "LDA": -2.7, "methods_agree_on_the_sign": "yes"}, "the wurtzite phase's C33, in GPa": {"r²SCAN+rVV10": 23, "r²SCAN": 22, "PBEsol": 22, "LDA": 24, "methods_agree_on_the_sign": "yes"}}, "r²SCAN+rVV10_structure_of_the_wurtzite_phase": {"cell_A": [[9.703, 0.0, 0.0], [0.0, 11.204, 0.0], [0.0, 0.0, 10.476]], "fractional_positions": {"Ga": "0.9991 0.0033 0.9992; 0.1628 0.2514 0.0013; 0.9992 0.1643 0.2505; 0.1628 0.4137 0.2483; 0.9949 0.0010 0.5015; 0.1568 0.2526 0.5004; 0.9959 0.1684 0.7510; 0.1607 0.4163 0.7522; 0.9991 0.4986 0.9985; 0.0011 0.6690 0.2526; 0.1591 0.9185 0.2549; 0.9958 0.4988 0.5028; 0.1585 0.7515 0.5032; 0.9931 0.6649 0.7477; 0.1605 0.9187 0.7475; 0.3305 0.1721 0.2584; 0.5031 0.4116 0.2545; 0.5069 0.2489 0.4996; 0.3327 0.4975 0.0050; 0.5014 0.7487 0.9970; 0.5051 0.9199 0.2546; 0.5077 0.7502 0.5038; 0.5033 0.9147 0.7469; 0.8351 0.2488 0.9993; 0.6691 0.1624 0.2558; 0.6726 0.9980 0.5025; 0.8339 0.2495 0.5031; 0.6731 0.1648 0.7477; 0.8368 0.4166 0.7519; 0.6673 0.5022 0.9983; 0.8365 0.7489 0.9989; 0.8371 0.9185 0.2520; 0.6743 0.5011 0.5043; 0.8340 0.7503 0.5015; 0.6745 0.6701 0.7517; 0.8383 0.9158 0.7486", "Sc": "0.1567 0.7500 0.9958; 0.3302 0.0002 0.0067; 0.5027 0.2539 0.0036; 0.3330 0.9967 0.4869; 0.3289 0.1644 0.7419; 0.5049 0.4176 0.7449; 0.3321 0.6705 0.2472; 0.3293 0.4966 0.4914; 0.3324 0.6682 0.7455; 0.6722 0.9961 0.9959; 0.8357 0.4136 0.2473; 0.6689 0.6702 0.2461", "N": "0.9998 0.0023 0.1873; 0.1634 0.2484 0.1894; 0.9966 0.1647 0.4378; 0.1506 0.4127 0.4331; 0.9979 0.0047 0.6876; 0.1524 0.2551 0.6859; 0.9993 0.1684 0.9384; 0.1654 0.4167 0.9406; 0.0085 0.5068 0.1841; 0.1583 0.7576 0.1927; 0.9973 0.6638 0.4403; 0.1507 0.9129 0.4394; 0.9991 0.5003 0.6897; 0.1526 0.7542 0.6907; 0.9876 0.6575 0.9320; 0.1584 0.9232 0.9329; 0.3317 0.0027 0.2122; 0.5017 0.2452 0.2028; 0.3305 0.1799 0.4462; 0.5140 0.4140 0.4425; 0.3326 0.9874 0.6863; 0.5103 0.2429 0.6854; 0.3268 0.1721 0.9403; 0.5002 0.4264 0.9415; 0.3340 0.4888 0.1956; 0.5003 0.7623 0.1821; 0.3328 0.6778 0.4487; 0.5152 0.9116 0.4394; 0.3234 0.4941 0.6868; 0.5131 0.7513 0.6888; 0.3364 0.6621 0.9475; 0.4979 0.9100 0.9323; 0.6695 0.9997 0.1953; 0.8330 0.2390 0.1857; 0.6709 0.1633 0.4425; 0.8337 0.4145 0.4456; 0.6713 0.9985 0.6910; 0.8339 0.2516 0.6896; 0.6748 0.1694 0.9326; 0.8332 0.4149 0.9416; 0.6596 0.4961 0.1839; 0.8443 0.7563 0.1852; 0.6701 0.6649 0.4443; 0.8348 0.9151 0.4394; 0.6806 0.5073 0.6902; 0.8350 0.7529 0.6874; 0.6697 0.6683 0.9411; 0.8461 0.9104 0.9340"}}, "run_times": ["one phase's search with PET-MAD, and its r²SCAN+rVV10 relaxations in our DFT code, 2 runs (96 atoms): 131 to 198 s each on 4 vCPUs (AMD EPYC).", "one phase's r²SCAN+rVV10 relaxations in our DFT code as a clamped film, with starts and steps from PET-MAD (96 atoms): 121 s on 8 vCPUs (AMD EPYC).", "r²SCAN+rVV10 relaxations and responses to fields and strains, for 1 phase, in our DFT code (96 atoms): 130 s on one H200.", "the phases relaxed again in r²SCAN, in our DFT code, with steps from PET-MAD (96 atoms): 113 s on 8 vCPUs (AMD EPYC).", "r²SCAN relaxations and responses to fields and strains, for 1 phase, in our DFT code (96 atoms): 79 s on one H200.", "the phases relaxed again in PBEsol, in our DFT code, with steps from PET-MAD (96 atoms): 67 s on 8 vCPUs (AMD EPYC).", "PBEsol relaxations and responses to fields and strains, for 1 phase, in our DFT code (96 atoms): 58 s on one H200.", "the phases relaxed again in LDA, in our DFT code, with steps from PET-MAD (96 atoms): 93 s on 8 vCPUs (AMD EPYC).", "LDA relaxations and responses to fields and strains, for 1 phase, in our DFT code (96 atoms): 66 s on one H200.", "HSE06 single points in our DFT code, with a search for lower electronic states (96 atoms): 18 s on one H200."]}